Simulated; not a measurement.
{"material": "amorphous Er₀.₇Al₀.₃O₀.₉₁N₀.₃₉ on monolayer WSe₂", "family": "amorphous insulators on monolayer channels", "design": {"channel": "WSe2", "host": "Er", "guest": "Al", "share": 0.3, "nitrogen": 0.3}, "what": "one cell of amorphous Er₀.₇Al₀.₃O₀.₉₁N₀.₃₉", "formula": "Al14Er32N18O42", "method": "Quenched from the melt with the learned potential PET-MAD, which also gave the vibrations, and relaxed with its cell in r²SCAN (our DFT code). The gap with vibrations is from one snapshot, so its difference from the gap at rest is noisy. A gap is at Γ. It passes over one filled level for every 20 anions, and up to as many empty ones that are spread over fewer than ten atoms. The optical permittivity is from r²SCAN in VASP.", "check_against_measurements": {"summary": "This method failed its check, against 20 barriers for holes by photoemission on MoS₂ and WS₂ of one or more layers. A change of insulator was 1.31 eV off (root mean square), where 0.5 was allowed and predicting no change gives 1.28. The values were 1.0 eV off, and the worst, one each of TiO₂ and ZnO, 2.5 eV. Three changes of channel on silica were 0.95 eV off, against 0.57. Six conduction edges by internal photoemission were from 0.4 eV too low to 1.4 eV too high. These figures are from before hydrogen was tethered to the anions in the melt. The channel's gap, which the barrier for electrons subtracts, is unchecked, as are the density, the permittivity and the bonds.", "properties": {}}, "known_limit": "Where our DFT code holds a lanthanide's 4f shell in the core, it uses pslibrary's PAW files with an added f projector. That projector was set by agreement with VASP, so a repeat in VASP isn't wholly independent.", "caveats": ["The learned potential treated Er as Y. DFT has Er with its 4f shell in the core, so the edges leave out any 4f levels.", "By our own rule, a cell is partly crystallised if its cations' strongest Bragg peak is over half a perfect crystal's. Glassy ones have 0.15 to 0.4 of it, and some lie between.", "The hybrid's gaps of these glasses can miss those of real films by about 2 eV either way. Silica's is 9.9 eV against a measured 8.9 (Afanas'ev and Stesmans, 2000)."], "quench_ps": 13.8, "partly_crystallised": false, "density_g_cm3": 7.448, "optical_permittivity_zz": 4.195, "gap_ev": {"r2scan": 2.681, "hse06": 3.441, "dielectric_dependent_pbe0": 4.074, "dielectric_dependent_pbe0_with_vibrations": 3.906}, "cations": {"Al": {"anions_around": 4.143, "median_bond_angstrom": 1.828}, "Er": {"anions_around": 5.906, "median_bond_angstrom": 2.285}}, "largest_force_left_ev_angstrom": 0.053, "structure_from_learned_potential": {"lattice_angstrom": [[11.546, 0.0, 0.0], [0.0, 11.546, 0.0], [0.0, 0.0, 11.546]], "sites_fractional": [["O", 0.8669, 0.7886, 0.4807], ["Al", 0.7363, 0.7057, 0.5105], ["Er", 0.9918, 0.593, 0.5241], ["Er", 0.9881, 0.587, 0.1639], ["Al", 0.4812, 0.7829, 0.0278], ["Al", 0.0243, 0.6242, 0.9016], ["O", 0.4195, 0.8485, 0.1555], ["O", 0.255, 0.0663, 0.4161], ["O", 0.0961, 0.7588, 0.8838], ["N", 0.1022, 0.5241, 0.9938], ["O", 0.5525, 0.3545, 0.5054], ["O", 0.7996, 0.3043, 0.4887], ["Er", 0.3981, 0.0257, 0.0375], ["Er", 0.1385, 0.0708, 0.5671], ["N", 0.212, 0.1688, 0.7102], ["Er", 0.6128, 0.4553, 0.6621], ["Al", 0.8768, 0.9213, 0.5671], ["Er", 0.5008, 0.4979, 0.3846], ["Al", 0.8784, 0.9508, 0.8529], ["Al", 0.368, 0.3515, 0.8689], ["O", 0.3148, 0.7146, 0.6585], ["O", 0.9216, 0.3913, 0.0859], ["O", 0.4007, 0.6724, 0.359], ["N", 0.0257, 0.2749, 0.9046], ["N", 0.1916, 0.7893, 0.4285], ["Al", 0.1948, 0.7821, 0.5852], ["Er", 0.5671, 0.7732, 0.2714], ["N", 0.6768, 0.4181, 0.31], ["O", 0.1642, 0.3225, 0.1415], ["Er", 0.0175, 0.8339, 0.3409], ["N", 0.792, 0.5514, 0.5644], ["O", 0.0793, 0.235, 0.3797], ["Er", 0.1656, 0.121, 0.894], ["O", 0.2045, 0.5413, 0.4788], ["O", 0.6968, 0.1763, 0.0511], ["Er", 0.7575, 0.3384, 0.1598], ["N", 0.6549, 0.6513, 0.3871], ["Er", 0.8044, 0.6994, 0.7511], ["Er", 0.4004, 0.1131, 0.7226], ["N", 0.6612, 0.7893, 0.6259], ["O", 0.3841, 0.4403, 0.0042], ["Er", 0.9103, 0.1687, 0.4224], ["N", 0.9235, 0.5559, 0.3409], ["Er", 0.9051, 0.1481, 0.0158], ["Er", 0.1663, 0.4093, 0.3323], ["O", 0.4426, 0.9149, 0.6834], ["O", 0.3873, 0.6838, 0.9534], ["O", 0.8565, 0.1653, 0.2281], ["N", 0.1773, 0.5914, 0.2362], ["Er", 0.6149, 0.9205, 0.7821], ["Er", 0.6934, 0.0684, 0.2093], ["O", 0.8872, 0.6376, 0.9857], ["O", 0.8834, 0.9563, 0.0173], ["O", 0.1813, 0.9081, 0.6762], ["O", 0.6882, 0.5638, 0.8171], ["O", 0.5985, 0.6958, 0.0767], ["Er", 0.5975, 0.0295, 0.5207], ["Er", 0.5565, 0.5304, 0.9461], ["O", 0.0757, 0.0931, 0.0715], ["Al", 0.8499, 0.3989, 0.6007], ["Er", 0.089, 0.3193, 0.7245], ["O", 0.9742, 0.1772, 0.625], ["O", 0.4984, 0.8961, 0.4124], ["O", 0.7046, 0.885, 0.2089], ["Er", 0.0737, 0.9015, 0.0459], ["N", 0.3664, 0.1983, 0.9327], ["O", 0.0747, 0.7163, 0.6474], ["O", 0.2565, 0.4152, 0.778], ["O", 0.0371, 0.9767, 0.8598], ["O", 0.477, 0.5634, 0.5754], ["O", 0.1419, 0.9327, 0.2303], ["Al", 0.663, 0.2978, 0.417], ["Er", 0.8448, 0.447, 0.8918], ["Er", 0.3311, 0.8303, 0.8245], ["Er", 0.156, 0.1255, 0.2409], ["O", 0.5931, 0.1046, 0.7472], ["N", 0.6229, 0.1502, 0.3686], ["O", 0.9485, 0.5648, 0.7823], ["Er", 0.7891, 0.7913, 0.0631], ["N", 0.3547, 0.1164, 0.2055], ["N", 0.5098, 0.3836, 0.8066], ["O", 0.8202, 0.0944, 0.8325], ["O", 0.7849, 0.0524, 0.5803], ["N", 0.9079, 0.8743, 0.7125], ["Er", 0.4812, 0.76, 0.5543], ["Al", 0.0677, 0.3706, 0.0255], ["Al", 0.8354, 0.1636, 0.6929], ["Er", 0.3077, 0.5286, 0.6394], ["N", 0.7822, 0.3209, 0.7314], ["O", 0.98, 0.9861, 0.4621], ["O", 0.9627, 0.7789, 0.1647], ["O", 0.6863, 0.4055, 0.9975], ["N", 0.4918, 0.8979, 0.9228], ["O", 0.4498, 0.1311, 0.5526], ["Al", 0.7691, 0.5333, 0.3775], ["Al", 0.0575, 0.8471, 0.7558], ["N", 0.3567, 0.3707, 0.312], ["O", 0.0012, 0.4175, 0.586], ["Al", 0.2469, 0.6508, 0.3661], ["Er", 0.6366, 0.2403, 0.8695], ["Er", 0.2659, 0.5777, 0.0645], ["Er", 0.3172, 0.9132, 0.3205], ["Er", 0.4123, 0.1951, 0.3855], ["Er", 0.3535, 0.2958, 0.1274], ["O", 0.7583, 0.8392, 0.8801], ["O", 0.2496, 0.9503, 0.9542]]}, "structure_after_r2scan": {"lattice_angstrom": [[11.483, -0.114, 0.016], [-0.114, 11.501, -0.194], [0.016, -0.194, 11.238]], "sites_fractional": [["O", 0.8708, 0.7842, 0.475], ["Al", 0.7367, 0.704, 0.503], ["Er", 0.9912, 0.5875, 0.529], ["Er", 0.9885, 0.5899, 0.1625], ["Al", 0.4814, 0.7875, 0.0287], ["Al", 0.019, 0.6282, 0.8976], ["O", 0.4219, 0.8549, 0.1606], ["O", 0.2503, 0.0746, 0.4218], ["O", 0.0943, 0.7627, 0.8881], ["N", 0.0963, 0.5244, 0.9827], ["O", 0.5469, 0.3475, 0.5028], ["O", 0.7966, 0.2955, 0.4911], ["Er", 0.4007, 0.033, 0.0391], ["Er", 0.1369, 0.0619, 0.574], ["N", 0.216, 0.1686, 0.7108], ["Er", 0.6102, 0.4522, 0.6613], ["Al", 0.8751, 0.9195, 0.5634], ["Er", 0.5053, 0.4951, 0.3841], ["Al", 0.8774, 0.9508, 0.8554], ["Al", 0.368, 0.349, 0.8666], ["O", 0.3162, 0.7076, 0.6619], ["O", 0.9184, 0.3885, 0.0757], ["O", 0.408, 0.664, 0.3616], ["N", 0.0338, 0.2643, 0.9014], ["N", 0.2064, 0.7973, 0.4288], ["Al", 0.2019, 0.7796, 0.5871], ["Er", 0.5667, 0.7703, 0.2724], ["N", 0.6751, 0.4095, 0.3102], ["O", 0.1644, 0.333, 0.1381], ["Er", 0.0291, 0.8328, 0.3432], ["N", 0.7892, 0.5469, 0.5596], ["O", 0.0754, 0.2446, 0.3734], ["Er", 0.1695, 0.1211, 0.8973], ["O", 0.1983, 0.5496, 0.4777], ["O", 0.6923, 0.1784, 0.0494], ["Er", 0.7585, 0.335, 0.157], ["N", 0.661, 0.6454, 0.3736], ["Er", 0.7961, 0.701, 0.7478], ["Er", 0.3992, 0.1011, 0.7243], ["N", 0.6612, 0.7868, 0.6237], ["O", 0.3824, 0.4434, 0.0076], ["Er", 0.915, 0.1692, 0.4218], ["N", 0.9317, 0.5388, 0.3384], ["Er", 0.9108, 0.1508, 0.0176], ["Er", 0.1566, 0.4156, 0.329], ["O", 0.4444, 0.9092, 0.6844], ["O", 0.3831, 0.6881, 0.9511], ["O", 0.8536, 0.1682, 0.2274], ["N", 0.176, 0.6004, 0.2295], ["Er", 0.6171, 0.9228, 0.7815], ["Er", 0.6946, 0.0676, 0.2036], ["O", 0.8834, 0.637, 0.9892], ["O", 0.8832, 0.9583, 0.0237], ["O", 0.1894, 0.9074, 0.6838], ["O", 0.6851, 0.565, 0.8183], ["O", 0.5957, 0.6977, 0.0755], ["Er", 0.5959, 0.0295, 0.5166], ["Er", 0.555, 0.5301, 0.9496], ["O", 0.0773, 0.0957, 0.0764], ["Al", 0.8491, 0.3969, 0.6034], ["Er", 0.0935, 0.3141, 0.7239], ["O", 0.9765, 0.174, 0.6245], ["O", 0.4977, 0.891, 0.4154], ["O", 0.7032, 0.8861, 0.2134], ["Er", 0.0738, 0.9056, 0.0484], ["N", 0.3679, 0.1982, 0.9345], ["O", 0.0759, 0.7197, 0.6446], ["O", 0.2596, 0.4157, 0.775], ["O", 0.0375, 0.9787, 0.8633], ["O", 0.4804, 0.5601, 0.5766], ["O", 0.1459, 0.9351, 0.2323], ["Al", 0.6612, 0.2906, 0.4148], ["Er", 0.8369, 0.4566, 0.8941], ["Er", 0.3318, 0.8295, 0.8275], ["Er", 0.1597, 0.1267, 0.247], ["O", 0.591, 0.1031, 0.7471], ["N", 0.6147, 0.1438, 0.3632], ["O", 0.9381, 0.5728, 0.7746], ["Er", 0.7903, 0.7934, 0.0675], ["N", 0.3531, 0.123, 0.2099], ["N", 0.5117, 0.3822, 0.8074], ["O", 0.82, 0.0933, 0.8355], ["O", 0.7835, 0.0488, 0.579], ["N", 0.9083, 0.874, 0.7107], ["Er", 0.4803, 0.7572, 0.5542], ["Al", 0.0666, 0.3723, 0.019], ["Al", 0.8364, 0.1625, 0.6949], ["Er", 0.3082, 0.5237, 0.6319], ["N", 0.7818, 0.3203, 0.7365], ["O", 0.9798, 0.9862, 0.4567], ["O", 0.9632, 0.7803, 0.1677], ["O", 0.6827, 0.4109, 0.0019], ["N", 0.4946, 0.9022, 0.9246], ["O", 0.4481, 0.1235, 0.5537], ["Al", 0.774, 0.5251, 0.3756], ["Al", 0.0579, 0.8471, 0.7565], ["N", 0.3501, 0.3758, 0.3205], ["O", 0.0013, 0.4149, 0.5894], ["Al", 0.2525, 0.6541, 0.363], ["Er", 0.6349, 0.2428, 0.8702], ["Er", 0.2606, 0.5796, 0.0536], ["Er", 0.3227, 0.9246, 0.3224], ["Er", 0.4096, 0.2036, 0.3936], ["Er", 0.3499, 0.3027, 0.1327], ["O", 0.7562, 0.8389, 0.8819], ["O", 0.252, 0.953, 0.957]]}, "run_times": ["r²SCAN and HSE06 on the channel in our DFT code, 2 runs (3 to 12 atoms): 24 to 45 s each on 16 vCPUs (AMD EPYC, Intel Xeon).", "melt, quench and vibrations of the glass with PET-MAD, 6 runs (106 atoms): 1,478 to 2,058 s each on 4 vCPUs (AMD EPYC).", "r²SCAN relaxation of the glass in our DFT code, 6 runs (106 atoms): 102 to 420 s each on 16 vCPUs (AMD EPYC).", "levels of the glass in our DFT code, once with HSE06 and twice with dielectric-dependent PBE0, 6 runs (106 atoms): 199 to 638 s each on 16 vCPUs (AMD EPYC, Intel Xeon).", "melt and quench of the film with PET-MAD, 16 runs (143 atoms): 1,095 to 1,635 s each on 4 vCPUs (AMD EPYC, Intel Xeon).", "relaxation of the sheet on the film with PET-MAD and D3, 16 runs (179 atoms): 256 to 771 s each on 4 vCPUs (AMD EPYC, Intel Xeon).", "r²SCAN+rVV10 relaxation of the stack in our DFT code, 16 runs (179 atoms): 114 to 290 s each on 16 vCPUs (AMD EPYC, Intel Xeon)."]}